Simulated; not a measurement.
{"formula": "Ac3FeO6", "space_group": "Cmc2_1", "property": "magnetic ordering temperature, exchange couplings and magnons", "method": {"name": "r²SCAN+U (U = 2.5 eV on Fe) fit to collinear orders' energies, with a classical Monte Carlo", "program": "The DFT code and UppASD 6.0.2", "known_error": "On oxides and fluorides with a U it was mostly too low, and came within a quarter of the measured ordering temperature for 7 of 9 in our first test but only 1 of 11 in a second, where it gave 0.1 to 2 times the measured one, and it was far too high for a ferromagnetic iodide."}, "notes": ["The couplings are from the energies of collinear orders, with the relaxed crystal held. 14 runs were made, in cells of up to 40 atoms. The k-meshes have 12 to 32 points.", "The Curie–Weiss temperature is much rougher than an ordering temperature, and can have the wrong sign where couplings compete.", "A coupling's neighbours are the number of such pairs that an atom of its first site has, on average.", "With the same couplings, quantum spins S would have mean-field and Curie–Weiss temperatures (S + 1)/S times as large as these classical ones.", "With a U the couplings and magnons may still be too strong. Classical spins order too low, which can hide that in the temperature.", "The values leave out spin–orbit coupling.", "The remaining notes are on the crystal's structure and ground state.", "In our tests on oxides, the gap in r²SCAN with a U missed measured ones by 0.5 eV on average, and was about as often too wide as too narrow.", "r²SCAN+U can choose the wrong magnetic order, or give one to a crystal that really has none."], "values": {"curie_temperature_K": 8.2, "mean_field_temperature_K": 13, "curie_weiss_temperature_K": 13, "model_keeps_the_order": true, "magnon_bandwidth_meV": 2.4, "spin_wave_stiffness_meV_Å2": 5.6, "exchange_stiffness_pJ_per_m": 0.06, "mean_spins_with_what_they_induce_μB": {"Fe": 5.0}, "chief_couplings": [{"pair": "Fe–Fe", "distance_Å": 5.54, "neighbours": 2, "J_meV": 1.05}, {"pair": "Fe–Fe", "distance_Å": 5.86, "neighbours": 4, "J_meV": 0.24}, {"pair": "Fe–Fe", "distance_Å": 5.88, "neighbours": 2, "J_meV": 0.1}, {"pair": "Fe–Fe", "distance_Å": 7.82, "neighbours": 4, "J_meV": 0.03}, {"pair": "Fe–Fe", "distance_Å": 8.1, "neighbours": 2, "J_meV": -0.01}]}, "structure": {"cell": {"a": 9.727, "b": 12.24, "c": 5.876}, "sites": [["Fe", "4a", 0, 0.1917, 0], ["Ac", "4a", 0, 0.3936, 0.4288], ["Ac", "8b", 0.1935, 0.108, 0.4624], ["O", "4a", 0, 0.0483, 0.1236], ["O", "4a", 0, 0.2135, 0.6802], ["O", "8b", 0.1489, 0.2585, 0.1594], ["O", "8b", 0.1588, 0.4898, 0.6984]], "relaxed_in": "r²SCAN+U (U = 2.5 eV on Fe)", "starting_structure": "a calculated one from the Alexandria database"}, "ground_state": {"method": "r²SCAN+U", "program": "dft", "energy_above_hull_meV_per_atom": 21, "magnetic_order": "ferromagnetic"}, "notes_on_the_results": {"notes": ["They are fitted to E = −Σ J e·e over pairs of unit vectors, so a positive J favours parallel spins. There are 5 couplings, out to 8.1 Å, which take in those of longer bonds. The fit misses the energies by 0.01 meV per spin, where those energies span 3.0 meV per spin.", "All of one atom's couplings add up to: Fe +3.33 meV.", "In the model this order is stable against every small turn, so no spiral, canting or other order lies lower.", "The magnons are from linear spin-wave theory without anisotropy. Their stiffness is the geometric mean of three principal values that run from 5.0 to 6.5 meV Å²."]}, "run_times": {"this_property": ["r²SCAN+U single point, 2 runs (20 atoms, 32 k-points, spin-polarised): 1.8 to 2.0 min each on 4 vCPUs (Intel Xeon).", "r²SCAN+U single point, 12 runs (40 atoms, spin-polarised): from 39 s (12 k-points) to 1.9 min (16 k-points) on 16 vCPUs (Intel Xeon), summing to 15 min.", "UppASD, classical Heisenberg Monte Carlo temperature scan with the model's ground state and spin waves (2 spins and 14 couplings per cell, supercells of some thousands of spins): 19 s on 16 vCPUs (AMD EPYC).", "Together these used 4.2 vCPU-hours."]}}